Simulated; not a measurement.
{"formula": "MgSe", "space_group": "F-43m", "property": "point defect", "of": {"defect": "Li on Mg's site"}, "method": {"name": "DD-RSH-CAM supercell at one k-point, with the atoms held where r²SCAN+rVV10 left them after a search in PBEsol, and corrected for its size", "program": "VASP 6.6.1, with our DFT code for the band gap and the permittivities, and pydefect 0.10.1 for the correction", "known_error": "Four deep acceptors' levels were 0.4 to 1.2 eV deeper than measured."}, "notes": ["Charges from +3 to −1 were calculated, in a supercell of 54 atoms whose images lie 12.6 Å apart. There, at one mean-value k-point, away from Γ, VASP relaxed 16 defect structures with PBEsol, and then, with r²SCAN+rVV10, the best at each charge that the defect held. A relaxation stops, often at its first step in the second functional, once it is predicted to gain under 4 meV more in the first or 8 meV in the second, and that gain is counted. One that runs out of steps may have up to 50 meV left. The size correction (after Kumagai and Oba) uses a static permittivity of 6.6.", "VASP then ran DD-RSH-CAM on four of the defect's structures and on the perfect cell, with the atoms held. Those are the states that were stable in r²SCAN or might become so, and the hybrid hasn't tested any other charge. The valence-band top is the perfect cell's highest level, moved by r²SCAN's step from its k-point to the true top, and the gap of 4.6 eV is DD-RSH-CAM's by our DFT code. DD-RSH-CAM's share of exact exchange falls from 100% at short range to 24% at long range, which is the inverse of the crystal's electronic permittivity, and is half way between at 0.4 Å.", "This Li has no valence electron left to give once the defect's charge is −1, so at +1 the further holes are on the host's atoms. Only the nearest neighbours are listed, so longer bonds may be left out.", "The remaining notes are on the crystal's structure and ground state.", "The gap in r²SCAN+rVV10 is typically 20 to 30% too narrow, by our tests."], "caution": "Some of these results are doubtful; see the notes after them.", "structure": {"cell": {"a": 5.928}, "sites": [["Mg", "4a", 0, 0, 0], ["Se", "4c", 0.25, 0.25, 0.25]], "relaxed_in": "r²SCAN+rVV10", "starting_structure": "a calculated one from the Open Quantum Materials Database"}, "values": {"host_band_gap_eV": 4.62, "stable_charges": [1, 0, -1], "further_charges_may_be_stable": true, "transition_levels": [{"charges": "+1/0", "above_valence_band_eV": 1.18, "below_conduction_band_eV": 3.44}, {"charges": "0/-1", "above_valence_band_eV": 1.26, "below_conduction_band_eV": 3.36}]}, "ground_state": {"method": "r²SCAN+rVV10", "program": "our DFT code", "energy_above_hull_meV_per_atom": 24, "magnetic_order": "none"}, "notes_on_the_results": {"notes": ["As the Fermi level rises through the gap, the defect's charge goes from +1 to 0, then −1. (+1/0) lies 1.18 eV above the valence-band top and 3.44 eV below the conduction-band bottom. (0/−1) lies 1.26 eV above the valence-band top and 3.36 eV below the conduction-band bottom.", "Counting from the valence-band top, the study from r²SCAN+rVV10's energies, in HSE06's gap of 3.7 eV, has (0/−1) at 1.25 eV. That puts (0/−1) 2.41 eV below HSE06's conduction-band bottom. That study's energy at a charge of 0 isn't plain r²SCAN's, whose self-interaction tends to spread a carrier. The trapped hole's energy is taken from its orbital, as calculated in the same structure without that carrier.", "At a charge of −1, it has 4 Se at 2.52 to 2.54 Å, where Mg had 4 Se at 2.57 Å. At a charge of 0, with one unpaired electron and 74% of the atoms' spin on one Se, it has 3 Se at 2.47 Å, where Mg had 4 Se at 2.57 Å (of which 1 Se is now 3.18 Å away), and lies 0.3 Å off the site. At a charge of +1, it has 4 Se at 2.42 to 2.62 Å, where Mg had 4 Se at 2.57 Å, and lies 0.6 Å off the site, and 2 Se atoms have moved 0.9 to 1.0 Å off their sites, and two Se have formed a bond of 2.43 Å.", "With self-interaction taken out, the study in r²SCAN traps a hole 1.25 eV from the valence-band top, at a charge of 0. Methods can differ by half an eV or more on such a carrier, even on one structure.", "No starting structure put a second hole into the first one's distortion, so a state with two may lie lower than any here, which would deepen its level or add one.", "The charge 0 is stable by only 0.04 eV, which is within this method's error, so it may not be stable at all.", "The remaining notes are on the crystal's structure and ground state.", "The crystal lies 24 meV per atom above another structure of this formula, a measured one (COD 9008673) in space group Fm-3m."]}, "run_times": {"this_property": ["Our DFT code, r²SCAN DFPT permittivity and Born charges with their ground state (2 atoms, 6×6×6 k-mesh, further k-points of its own for the field's response): 4 s on 4 vCPUs (AMD EPYC).", "Our DFT code, RPA@r²SCAN dielectric matrix at one q-point with its ground state (2 atoms, 2×2×2 k-mesh, 468 empty bands, 150 eV screening cutoff): 2 s on 4 vCPUs (AMD EPYC).", "Our DFT code, DD-RSH-CAM single point (2 atoms, 5×5×5 k-mesh): 3 s on 16 vCPUs (AMD EPYC).", "Our DFT code, DD-RSH-CAM's screened stand-in single point with band energies (2 atoms, 5×5×5 k-mesh, bands at 2 k-points): 13 s on 16 vCPUs (Intel Xeon).", "Our DFT code, r²SCAN single point, 2 runs (2 atoms): 3 s (9×9×9 k-mesh) and 4 s (6×6×6 k-mesh) on 4 vCPUs (AMD EPYC).", "Our DFT code, r²SCAN single point with band energies, 2 runs (2 atoms, 6×6×6 k-mesh): 3 s (bands at 45 k-points) and 5 s (bands at 2 k-points) on 4 vCPUs (AMD EPYC).", "Our DFT code, HSE06 single point with band energies (2 atoms, 5×5×5 k-mesh, bands at 2 k-points): 7 s on 16 vCPUs (AMD EPYC).", "Our DFT code, r²SCAN single point with band energies (2 atoms, 7×7×7 k-mesh, bands at 4 k-points): 3 s on 4 vCPUs (Intel Xeon 6975P-C).", "Our DFT code, r²SCAN DFPT Γ-point phonons, permittivity and Born charges with their ground state (2 atoms, 6×6×6 k-mesh, further k-points of its own for the field's response): 8 s on 4 vCPUs (Intel Xeon Platinum 8488C).", "pydefect, finite-size charge corrections, 24 runs: 2 to 3 s each on 4 vCPUs, summing to 51 s.", "Its runs, timed or not, include those on the perfect crystal, and the semilocal search for the defect's structures."]}}